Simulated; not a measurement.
{"subject": "A step of wet etching: the Si–O bond of Si(OPO(OH)₂)(OSiH₃)₂–OSiH₃, attacked in water by water, with 3 further water molecules", "context": "The cluster is a free molecule that stands for one site of SiO₂, with no lattice to hold it. The etchant is met in rinses and every aqueous bath. Clusters and etchants are crossed systematically, so this needn't be a workable etch, and one step's rate isn't a film's etch rate.", "cluster_smiles": "O=P(O)(O)O[Si:1](O[SiH3])(O[SiH3])[O:2][SiH3]", "etchant_smiles": "[OH2:3]", "numbered_atoms": "1 is the centre, 2 leaves it, and 3 or an atom like it attacks. Protons on N, O, S and halogens are free to move, so the names are of the starting forms.", "total_charge": 0, "method": {"search": "A learned potential (OrbMol-v2), with a correction for the solvent that we fitted to DFT, searched at random for the complexes, intermediates and saddles, with protons passing directly or by way of the other molecules. It kept only paths on which the named etchant breaks the named bond, though a water may bind the centre too, and which leave the cluster's other bonds whole. So an attack by another of the molecules, on another bond or on a capping group may be faster. Most of that search ran on a quicker network that we taught to copy the potential, which then refined the lowest. All structures are closed shells, so no path by way of radicals, or of the solid's own electrons and holes, was searched.", "structures_and_vibrations": "B3LYP-D4 in PySCF, in a C-PCM continuum of water with SMD's radii (but at least 2 Å for metals), then converged the lowest candidates, followed each saddle downhill to both its ends by relaxations in short steps, and gave the vibrations, by differences of its forces. Its basis is def2-SVP on H to F, and def2-TZVP on heavier atoms without the main groups' f functions, with diffuse functions on N, chalcogens and halogens. Every structure, vibration and energy here is from DFT or beyond. ", "energies": "Final energies are single points by PySCF, in the def2-TZVPD basis with density fitting, in SMD's continuum of water at 25 °C, with SMD18's radii for Br and I and at least 2 Å for each metal. Elements past Kr have def2's scalar-relativistic core potentials, and there is no other relativity, no spin–orbit coupling and no counterpoise correction. The second continuum is C-PCM, with 1.2 times the van der Waals radii (1.32 Å for H, and at least 2.4 Å for metals) and no surface tensions. The values in a vacuum are on the same structures. There most ions with two or more negative charges don't bind their last electrons, which only the basis holds in. CCSD(T) is a composite estimate of its basis limit in a vacuum, with ωB97M-V's solvation energy added: Hartree–Fock in quadruple zeta, MP2's correlation extrapolated from triple and quadruple zeta (both by PySCF), and Psi4's DLPNO-CCSD(T) less its local MP2 in triple zeta, with its normal cut-offs, but for a tight one on pairs and looser ones on triples. The bases are jun-cc-pV(n+d)Z for H, B to F and Al to Cl, cc-pwCVnZ for the d block, and aug-cc-pwCVnZ less its highest diffuse shell for the heavier p block, with core potentials from Cu on. The d block's outer cores and the heavier p block's d shells are correlated, and other cores are frozen. On 14 small reactions of ours, the local approximation was 0.014 eV (0.6% of their mean size) from canonical CCSD(T) on average, and at most 0.04 eV (3%), and bound every complex a little too weakly.", "charges_and_bond_orders": "Charges, Wiberg's bond orders (both in intrinsic atomic orbitals) and frontier levels are ωB97M-V's in SMD. Atoms are numbered by their lines in that point's own structure, and angles are in degrees.", "free_energies": "A free energy adds to each method's energy the zero-point and thermal terms of a rigid rotor and harmonic oscillator, with Grimme's free-rotor entropy for soft modes, at 1 mol/L. Each state is the lowest arrangement that was found for it, with no symmetry number or entropy of conformers, so values are for one bond. Changes of conformer and of hydrogen bonds, the moves of protons away from an intermediate's centre or within the reactants' and products' complexes, and a metal's uptake of water are all taken to be fast.", "barriers_and_rates": "The barrier is the largest rise in free energy along the path, from the separate reactants, their complex, or any intermediate that is reached before that rise's top. B3LYP-D4, with estimated thermal terms, judges which minima off the path are so reached. But where such a minimum seemed deep enough to raise the barrier, and its way in lay within about 30 kJ/mol of that top, ωB97M-V at 25 °C settles it for all methods. Every method's barrier is along the path that is lowest by ωB97M-V, which needn't be its own lowest. Rates are Eyring's, with no tunnelling or recrossing. The continuum is that of pure water at 25 °C at every temperature, which is a rough stand-in for a hot or concentrated bath, and its own entropy is counted in the energy. Bringing molecules together costs a gas's entropy here, so a barrier from the separate reactants probably grows too fast with temperature, by roughly 15 kJ/mol in 100 K, and these rates give no reliable activation energy."}, "known_errors": "These calculations missed their check against measurements, in every method. On 31 measured rates of molecules in water, ωB97M-V's barriers are 13 kJ/mol (17%) off on average, which is over a hundredfold in rate. It orders 49 of 53 clearly different pairs of molecules' rates rightly, but its differences are about as far off as the measured ones are large. Against 19 etch rates of Si, Ge and their compounds, each taken as one site's barrier, it's 27 kJ/mol (30%) off, and orders only 16 of 21 clear pairs rightly, so it doesn't predict selectivities. Its 22 activation energies are 30 kJ/mol (51%) too low on average. No molecule tested an oxidation, fluoride's attack on Si, or any bond of Si or Ge but Si–O, and nothing tested HfO₂, ZrO₂, a low-k film or any III–V compound but AlN. For Si–O bonds, ωB97M-V's barriers are 13 kJ/mol (19%) too high on average for four methylsiloxanes with H₃O⁺ and OH⁻, but 30 (30%) too low against six etch rates of silica. In our own tests, three new searches in place of the one, with an earlier and less thorough way of following them up, moved 102 barriers by 4 kJ/mol (6%) on average, 13 of them by over 10, and by at most 26. Converging and vibrating the structures again in a triple-zeta basis on every atom moved 21 smaller cases' barriers by 1.2 kJ/mol (1.4%) on average, and by at most 4. The forces leave out the grid's response. Adding it, on a finer grid, moved 34 structures' free energies by 0.3 kJ/mol on average (0.4% of a typical barrier), and by at most 3.", "separate_reactants": {"about": "The zero of every level is the cluster alone at 1 mol/L, and the etchant together with its waters at 13.8 mol/L, which is pure water's 55.3 shared among such clusters, each in the continuum.", "cluster": {"centre": "Si6", "centre's_charge": 1.96, "centre's_neighbours": [{"atoms": "Si6–O11", "group": "O(Si), which leaves", "length_ang": 1.607, "bond_order": 0.76, "charge": -1.01, "hydrogen_bonds_accepted": 0}, {"atoms": "Si6–O5", "group": "O(P)", "length_ang": 1.663, "bond_order": 0.63, "charge": -0.97, "hydrogen_bonds_accepted": 0, "angle_from_the_leaving_atom": 109}, {"atoms": "Si6–O7", "group": "O(Si)", "length_ang": 1.601, "bond_order": 0.77, "charge": -1.01, "hydrogen_bonds_accepted": 0, "angle_from_the_leaving_atom": 110}, {"atoms": "Si6–O9", "group": "O(Si)", "length_ang": 1.608, "bond_order": 0.75, "charge": -1.01, "hydrogen_bonds_accepted": 0, "angle_from_the_leaving_atom": 112}], "highest_filled_eV": -11.178, "lowest_empty_eV": 0.63}, "etchant_with_its_waters": {"molecules": "4 H₂O", "highest_filled_eV": -11.552}}, "mechanism": "associative: the centre takes a new group, and the bond breaks afterwards", "lowest_path_found": [{"point": "the reactants' complex", "molecules": "Si₄H₁₁PO₇ + 4 H₂O", "free_energy_at_25_C_kJ_per_mol": {"ωB97M-V": -17.9, "PBE0-D3(BJ)": -27.8, "r²SCAN-D4": -30.6, "LC-ωPBE-D3(BJ)": -20.7, "ωB97M-V in C-PCM": -19.6}, "energy_without_thermal_terms_by_ωB97M-V_kJ_per_mol": -65.5, "centre": "Si6", "centre's_charge": 1.96, "centre's_neighbours": [{"atoms": "Si6–O11", "group": "O(Si), which leaves", "length_ang": 1.611, "bond_order": 0.74, "charge": -1.01, "hydrogen_bonds_accepted": 0}, {"atoms": "Si6–O5", "group": "O(P)", "length_ang": 1.648, "bond_order": 0.66, "charge": -0.97, "hydrogen_bonds_accepted": 0, "angle_from_the_leaving_atom": 109}, {"atoms": "Si6–O7", "group": "O(Si)", "length_ang": 1.61, "bond_order": 0.75, "charge": -1.01, "hydrogen_bonds_accepted": 0, "angle_from_the_leaving_atom": 111}, {"atoms": "Si6–O9", "group": "O(Si)", "length_ang": 1.608, "bond_order": 0.76, "charge": -1.01, "hydrogen_bonds_accepted": 0, "angle_from_the_leaving_atom": 110}]}, {"point": "saddle 1", "what": "Between the two ends of its descents, Si6–O13 forms.", "unstable_mode_per_cm": "65i", "that_mode_mostly_changes": ["Si6–O13"], "free_energy_at_25_C_kJ_per_mol": {"ωB97M-V": 23.5, "PBE0-D3(BJ)": 22.6, "r²SCAN-D4": 17.0, "LC-ωPBE-D3(BJ)": 24.5, "ωB97M-V in C-PCM": 25.3}, "energy_without_thermal_terms_by_ωB97M-V_kJ_per_mol": -42.1, "centre": "Si6", "centre's_charge": 1.89, "centre's_neighbours": [{"atoms": "Si6–O11", "group": "O(Si), which leaves", "length_ang": 1.702, "bond_order": 0.6, "charge": -1.0, "hydrogen_bonds_accepted": 1}, {"atoms": "Si6–O5", "group": "O(P)", "length_ang": 1.663, "bond_order": 0.64, "charge": -0.96, "hydrogen_bonds_accepted": 0, "angle_from_the_leaving_atom": 96}, {"atoms": "Si6–O7", "group": "O(Si)", "length_ang": 1.628, "bond_order": 0.73, "charge": -1.0, "hydrogen_bonds_accepted": 0, "angle_from_the_leaving_atom": 97}, {"atoms": "Si6–O9", "group": "O(Si)", "length_ang": 1.633, "bond_order": 0.72, "charge": -1.01, "hydrogen_bonds_accepted": 0, "angle_from_the_leaving_atom": 98}, {"atoms": "Si6–O13", "group": "OH₂", "length_ang": 2.144, "bond_order": 0.28, "charge": -0.72, "hydrogen_bonds_accepted": 0, "angle_from_the_leaving_atom": 180}]}, {"point": "intermediate 1", "what": "an adduct", "molecules": "Si₄H₁₃PO₈ + 3 H₂O", "free_energy_at_25_C_kJ_per_mol": {"ωB97M-V": 22.0, "PBE0-D3(BJ)": 20.3, "r²SCAN-D4": 14.5, "LC-ωPBE-D3(BJ)": 22.0, "ωB97M-V in C-PCM": 24.4}, "energy_without_thermal_terms_by_ωB97M-V_kJ_per_mol": -43.5, "centre": "Si6", "centre's_charge": 1.88, "centre's_neighbours": [{"atoms": "Si6–O11", "group": "O(Si), which leaves", "length_ang": 1.719, "bond_order": 0.58, "charge": -1.0, "hydrogen_bonds_accepted": 1}, {"atoms": "Si6–O5", "group": "O(P)", "length_ang": 1.672, "bond_order": 0.63, "charge": -0.97, "hydrogen_bonds_accepted": 0, "angle_from_the_leaving_atom": 94}, {"atoms": "Si6–O7", "group": "O(Si)", "length_ang": 1.635, "bond_order": 0.72, "charge": -1.0, "hydrogen_bonds_accepted": 0, "angle_from_the_leaving_atom": 95}, {"atoms": "Si6–O9", "group": "O(Si)", "length_ang": 1.641, "bond_order": 0.71, "charge": -1.01, "hydrogen_bonds_accepted": 0, "angle_from_the_leaving_atom": 96}, {"atoms": "Si6–O13", "group": "OH₂", "length_ang": 2.023, "bond_order": 0.34, "charge": -0.7, "hydrogen_bonds_accepted": 0, "angle_from_the_leaving_atom": 179}]}, {"point": "saddle 2", "what": "Between the two ends of its descents, H28 moves from O13 to O16.", "unstable_mode_per_cm": "498i", "that_mode_mostly_changes": ["O16–H28", "O13–H28"], "free_energy_at_25_C_kJ_per_mol": {"ωB97M-V": 29.3, "PBE0-D3(BJ)": 21.6, "r²SCAN-D4": 14.7, "LC-ωPBE-D3(BJ)": 23.8, "ωB97M-V in C-PCM": 32.0}, "energy_without_thermal_terms_by_ωB97M-V_kJ_per_mol": -23.1, "centre": "Si6", "centre's_charge": 1.87, "centre's_neighbours": [{"atoms": "Si6–O11", "group": "O(Si), which leaves", "length_ang": 1.682, "bond_order": 0.65, "charge": -0.99, "hydrogen_bonds_accepted": 1}, {"atoms": "Si6–O5", "group": "O(P)", "length_ang": 1.818, "bond_order": 0.48, "charge": -0.97, "hydrogen_bonds_accepted": 0, "angle_from_the_leaving_atom": 90}, {"atoms": "Si6–O7", "group": "O(Si)", "length_ang": 1.738, "bond_order": 0.56, "charge": -1.02, "hydrogen_bonds_accepted": 1, "angle_from_the_leaving_atom": 92}, {"atoms": "Si6–O9", "group": "O(Si)", "length_ang": 1.655, "bond_order": 0.69, "charge": -1.0, "hydrogen_bonds_accepted": 0, "angle_from_the_leaving_atom": 122}, {"atoms": "Si6–O13", "group": "OH₂", "length_ang": 1.707, "bond_order": 0.62, "charge": -0.77, "hydrogen_bonds_accepted": 0, "angle_from_the_leaving_atom": 117}], "other_changing_bonds": [{"atoms": "O13–H28", "length_ang": 1.199, "bond_order": 0.41}, {"atoms": "O16–H28", "length_ang": 1.212, "bond_order": 0.41}]}, {"point": "intermediate 2", "what": "an adduct", "molecules": "Si₄H₁₂PO₈⁻ + H₃O⁺ + 2 H₂O", "free_energy_at_25_C_kJ_per_mol": {"ωB97M-V": 24.2, "PBE0-D3(BJ)": 18.5, "r²SCAN-D4": 14.1, "LC-ωPBE-D3(BJ)": 21.4, "ωB97M-V in C-PCM": 29.9}, "energy_without_thermal_terms_by_ωB97M-V_kJ_per_mol": -36.7, "centre": "Si6", "centre's_charge": 1.87, "centre's_neighbours": [{"atoms": "Si6–O11", "group": "O(Si), which leaves", "length_ang": 1.687, "bond_order": 0.64, "charge": -0.99, "hydrogen_bonds_accepted": 1}, {"atoms": "Si6–O5", "group": "O(P)", "length_ang": 1.839, "bond_order": 0.45, "charge": -0.97, "hydrogen_bonds_accepted": 0, "angle_from_the_leaving_atom": 89}, {"atoms": "Si6–O7", "group": "O(Si)", "length_ang": 1.73, "bond_order": 0.57, "charge": -1.03, "hydrogen_bonds_accepted": 0, "angle_from_the_leaving_atom": 92}, {"atoms": "Si6–O9", "group": "O(Si)", "length_ang": 1.66, "bond_order": 0.68, "charge": -1.01, "hydrogen_bonds_accepted": 0, "angle_from_the_leaving_atom": 121}, {"atoms": "Si6–O13", "group": "OH", "length_ang": 1.69, "bond_order": 0.66, "charge": -0.84, "hydrogen_bonds_accepted": 1, "angle_from_the_leaving_atom": 118}]}, {"point": "saddle 3", "what": "Between the two ends of its descents, H29 moves from O16 to O11.", "unstable_mode_per_cm": "544i", "that_mode_mostly_changes": ["O11–H29", "O16–H29"], "free_energy_at_25_C_kJ_per_mol": {"ωB97M-V": 36.4, "PBE0-D3(BJ)": 31.0, "r²SCAN-D4": 24.6, "LC-ωPBE-D3(BJ)": 32.1, "ωB97M-V in C-PCM": 43.0}, "energy_without_thermal_terms_by_ωB97M-V_kJ_per_mol": -24.4, "note": "By ωB97M-V, with the thermal terms, it lies under a neighbouring minimum, and so is no barrier from that side.", "centre": "Si6", "centre's_charge": 1.87, "centre's_neighbours": [{"atoms": "Si6–O11", "group": "OH(Si), which leaves", "length_ang": 1.834, "bond_order": 0.45, "charge": -0.9, "hydrogen_bonds_accepted": 0}, {"atoms": "Si6–O5", "group": "O(P)", "length_ang": 1.807, "bond_order": 0.48, "charge": -0.97, "hydrogen_bonds_accepted": 0, "angle_from_the_leaving_atom": 179}, {"atoms": "Si6–O7", "group": "O(Si)", "length_ang": 1.645, "bond_order": 0.7, "charge": -1.01, "hydrogen_bonds_accepted": 0, "angle_from_the_leaving_atom": 89}, {"atoms": "Si6–O9", "group": "O(Si)", "length_ang": 1.648, "bond_order": 0.69, "charge": -1.0, "hydrogen_bonds_accepted": 0, "angle_from_the_leaving_atom": 88}, {"atoms": "Si6–O15", "group": "OH", "length_ang": 1.684, "bond_order": 0.67, "charge": -0.85, "hydrogen_bonds_accepted": 2, "angle_from_the_leaving_atom": 90}], "other_changing_bonds": [{"atoms": "O11–H29", "length_ang": 1.206, "bond_order": 0.41}, {"atoms": "O16–H29", "length_ang": 1.209, "bond_order": 0.42}]}, {"point": "intermediate 3", "what": "an adduct", "molecules": "Si₄H₁₃PO₈ + 3 H₂O", "free_energy_at_25_C_kJ_per_mol": {"ωB97M-V": 36.7, "PBE0-D3(BJ)": 34.7, "r²SCAN-D4": 30.5, "LC-ωPBE-D3(BJ)": 34.6, "ωB97M-V in C-PCM": 40.4}, "energy_without_thermal_terms_by_ωB97M-V_kJ_per_mol": -28.3, "centre": "Si6", "centre's_charge": 1.87, "centre's_neighbours": [{"atoms": "Si6–O11", "group": "OH(Si), which leaves", "length_ang": 1.9, "bond_order": 0.39, "charge": -0.85, "hydrogen_bonds_accepted": 0}, {"atoms": "Si6–O5", "group": "O(P)", "length_ang": 1.776, "bond_order": 0.51, "charge": -0.97, "hydrogen_bonds_accepted": 0, "angle_from_the_leaving_atom": 179}, {"atoms": "Si6–O7", "group": "O(Si)", "length_ang": 1.638, "bond_order": 0.71, "charge": -1.01, "hydrogen_bonds_accepted": 0, "angle_from_the_leaving_atom": 88}, {"atoms": "Si6–O9", "group": "O(Si)", "length_ang": 1.642, "bond_order": 0.69, "charge": -1.0, "hydrogen_bonds_accepted": 0, "angle_from_the_leaving_atom": 86}, {"atoms": "Si6–O15", "group": "OH", "length_ang": 1.675, "bond_order": 0.69, "charge": -0.85, "hydrogen_bonds_accepted": 2, "angle_from_the_leaving_atom": 88}]}, {"point": "saddle 4", "what": "Between the two ends of its descents, Si6–O11 breaks.", "unstable_mode_per_cm": "83i", "that_mode_mostly_changes": ["Si6–O11"], "free_energy_at_25_C_kJ_per_mol": {"ωB97M-V": 42.7, "PBE0-D3(BJ)": 41.3, "r²SCAN-D4": 38.3, "LC-ωPBE-D3(BJ)": 43.0, "ωB97M-V in C-PCM": 45.0}, "energy_without_thermal_terms_by_ωB97M-V_kJ_per_mol": -21.4, "centre": "Si6", "centre's_charge": 1.9, "centre's_neighbours": [{"atoms": "Si6–O11", "group": "OH(Si), which leaves", "length_ang": 2.268, "bond_order": 0.2, "charge": -0.87, "hydrogen_bonds_accepted": 0}, {"atoms": "Si6–O5", "group": "O(P)", "length_ang": 1.7, "bond_order": 0.59, "charge": -0.97, "hydrogen_bonds_accepted": 0, "angle_from_the_leaving_atom": 179}, {"atoms": "Si6–O7", "group": "O(Si)", "length_ang": 1.64, "bond_order": 0.7, "charge": -0.99, "hydrogen_bonds_accepted": 1, "angle_from_the_leaving_atom": 82}, {"atoms": "Si6–O9", "group": "O(Si)", "length_ang": 1.62, "bond_order": 0.72, "charge": -1.0, "hydrogen_bonds_accepted": 0, "angle_from_the_leaving_atom": 81}, {"atoms": "Si6–O15", "group": "OH", "length_ang": 1.642, "bond_order": 0.75, "charge": -0.86, "hydrogen_bonds_accepted": 1, "angle_from_the_leaving_atom": 83}]}, {"point": "the products' complex", "molecules": "Si₃H₉PO₇ + SiH₄O + 3 H₂O", "free_energy_at_25_C_kJ_per_mol": {"ωB97M-V": -3.8, "PBE0-D3(BJ)": -11.7, "r²SCAN-D4": -13.5, "LC-ωPBE-D3(BJ)": -5.2, "ωB97M-V in C-PCM": 3.4}, "energy_without_thermal_terms_by_ωB97M-V_kJ_per_mol": -60.8, "centre": "Si6", "centre's_charge": 1.95, "centre's_neighbours": [{"atoms": "Si6–O11", "group": "OH(Si), which leaves", "length_ang": 4.538, "bond_order": 0, "charge": -0.94, "hydrogen_bonds_accepted": 0}, {"atoms": "Si6–O5", "group": "O(P)", "length_ang": 1.653, "bond_order": 0.65, "charge": -0.97, "hydrogen_bonds_accepted": 0}, {"atoms": "Si6–O7", "group": "O(Si)", "length_ang": 1.605, "bond_order": 0.76, "charge": -1.01, "hydrogen_bonds_accepted": 0}, {"atoms": "Si6–O9", "group": "O(Si)", "length_ang": 1.608, "bond_order": 0.75, "charge": -1.01, "hydrogen_bonds_accepted": 0}, {"atoms": "Si6–O14", "group": "OH", "length_ang": 1.626, "bond_order": 0.77, "charge": -0.9, "hydrogen_bonds_accepted": 1}]}], "barrier": {"at_25_C_kJ_per_mol": {"ωB97M-V": 60.6, "PBE0-D3(BJ)": 69.1, "r²SCAN-D4": 68.9, "LC-ωPBE-D3(BJ)": 63.7, "ωB97M-V in C-PCM": 64.5}, "range_over_the_methods_kJ_per_mol": 8.5, "that_range_as_percent_of_ωB97M-V's_barrier": 14, "by_ωB97M-V_it_runs": "from the reactants' complex to saddle 4", "its_parts_by_ωB97M-V_kJ_per_mol": {"energy_in_a_vacuum": 110.4, "the_continuum": -66.3, "zero_point_energy": 6.2, "thermal_enthalpy": -5.6, "minus_T_times_entropy": 15.9}, "the_same_rise_by_the_structures'_B3LYP-D4_kJ_per_mol": 67.9}, "rates": [{"celsius": 25, "barrier_by_ωB97M-V_kJ_per_mol": 60.6, "log10_of_the_rate_per_second_in_pure_water": {"ωB97M-V": 2.2, "PBE0-D3(BJ)": 0.7, "r²SCAN-D4": 0.7, "LC-ωPBE-D3(BJ)": 1.6, "ωB97M-V in C-PCM": 1.5}}, {"celsius": 80, "barrier_by_ωB97M-V_kJ_per_mol": 62.6, "log10_of_the_rate_per_second_in_pure_water": {"ωB97M-V": 3.6, "PBE0-D3(BJ)": 2.3, "r²SCAN-D4": 2.4, "LC-ωPBE-D3(BJ)": 3.1, "ωB97M-V in C-PCM": 3.0}}, {"celsius": 160, "barrier_by_ωB97M-V_kJ_per_mol": 69.4, "log10_of_the_rate_per_second_in_pure_water": {"ωB97M-V": 4.6, "PBE0-D3(BJ)": 4.0, "r²SCAN-D4": 4.1, "LC-ωPBE-D3(BJ)": 4.5, "ωB97M-V in C-PCM": 4.3}}], "net_reaction": {"about": "That bond's reaction with the neutral reagent, between separate molecules in the continuum with no explicit water, each at 1 mol/L but for water, which is pure. Against eight measured equilibria, ωB97M-V's net reactions are 28 kJ/mol (109%) too favourable for the four in which HF replaces a borate's OH, and 6 (47%) off on average for the rest.", "smiles": "O + O=P(O)(O)O[Si](O[SiH3])(O[SiH3])O[SiH3] >> O=P(O)(O)O[Si](O)(O[SiH3])O[SiH3] + O[SiH3]", "free_energy_at_25_C_kJ_per_mol": {"ωB97M-V": 1.2, "PBE0-D3(BJ)": 1.9, "r²SCAN-D4": 0.5, "LC-ωPBE-D3(BJ)": 4.0, "CCSD(T)": 3.5, "ωB97M-V in C-PCM": 1.4}, "energy_without_thermal_terms_by_ωB97M-V_kJ_per_mol": 19.6}, "other_saddles_or_held_points": {"about": "These are the structures' own B3LYP-D4 energies, with no thermal terms, above the reactants' complex. None is on the paths above.", "list": [{"between": ["intermediate 1", "an adduct"], "is_a_saddle": true, "energy_kJ_per_mol": 63.0, "changing_bonds_ang": ["O–H 1.61", "O–H 1.15", "O–H 1.28"]}, {"between": ["the products' complex", "intermediate 1"], "is_a_saddle": true, "energy_kJ_per_mol": 65.7, "changing_bonds_ang": ["O–H 1.52", "Si–O 2.01", "O–H 1.04", "O–H 1.26", "O–H 1.16", "O–H 1.03", "O–H 1.51"]}, {"between": ["the reactants' complex", "the products' complex"], "is_a_saddle": true, "energy_kJ_per_mol": 66.1, "changing_bonds_ang": ["O–H 1.52", "Si–O 2.00", "O–H 1.04", "O–H 1.26", "O–H 1.16", "O–H 1.03", "O–H 1.51"]}]}, "starts_in_the_search": 10139, "series": ["Si(OSiH₃)₂R–OSiH₃, in which what changes is the group R on the centre", "Si(OPO(OH)₂)(OSiH₃)₂–OSiH₃ with each etchant"], "structures_ang": {"the separate cluster": ["O 1.586 0.119 -1.741", "P 0.294 0.840 -2.313", "O -0.358 -0.110 -3.392", "O 0.498 2.179 -2.879", "O -0.641 0.775 -1.058", "Si -0.446 0.424 0.556", "O -1.804 0.864 1.280", "Si -3.263 0.453 1.939", "O -0.187 -1.156 0.706", "Si 0.298 -2.589 0.040", "O 0.787 1.284 1.123", "Si 2.431 1.414 1.262", "H -0.530 -1.027 -3.108", "H 2.381 0.144 -2.303", "H -3.384 1.135 3.246", "H -4.337 0.903 1.026", "H -3.325 -1.017 2.117", "H -0.095 -2.618 -1.389", "H 1.767 -2.717 0.167", "H -0.378 -3.677 0.780", "H 2.941 2.296 0.190", "H 2.716 2.009 2.587", "H 3.048 0.072 1.163"], "the reactants' complex": ["O -0.699 -1.129 1.525", "P -1.539 0.024 1.086", "O -2.831 -0.362 0.314", "O -2.067 0.943 2.222", "O -0.699 0.979 0.138", "Si 0.631 0.823 -0.822", "O 0.852 2.268 -1.498", "Si 0.229 3.791 -1.664", "O 1.900 0.412 0.075", "Si 3.088 -0.714 0.311", "O 0.361 -0.312 -1.934", "Si -0.194 -0.650 -3.454", "O 1.232 -0.462 3.376", "O -0.242 1.769 3.793", "O -2.589 -2.271 -1.339", "O -0.294 -3.185 -0.251", "H -2.753 -1.145 -0.364", "H -1.343 1.321 2.860", "H 0.133 4.435 -0.333", "H -1.115 3.710 -2.282", "H 1.149 4.551 -2.537", "H 2.487 -2.009 0.699", "H 3.853 -0.880 -0.948", "H 3.976 -0.212 1.381", "H -0.179 -2.118 -3.620", "H -1.567 -0.121 -3.616", "H 0.704 -0.015 -4.447", "H 1.213 -1.086 4.117", "H 0.583 -0.814 2.722", "H 0.229 2.535 3.430", "H 0.394 1.006 3.723", "H -3.292 -2.932 -1.244", "H -1.754 -2.717 -1.029", "H -0.326 -2.462 0.419", "H 0.470 -2.972 -0.810"], "saddle 1": ["O 3.212 1.292 0.660", "P 1.841 1.665 0.235", "O 0.905 2.177 1.390", "O 1.841 2.831 -0.803", "O 1.104 0.467 -0.457", "Si -0.274 -0.461 -0.404", "O -0.162 -1.962 -1.022", "Si 0.002 -3.554 -0.615", "O -1.393 -0.072 0.721", "Si -2.709 0.922 0.799", "O -1.020 0.258 -1.755", "Si -1.798 -0.426 -3.042", "O 0.654 -1.360 1.308", "O 3.337 -1.419 1.114", "O -0.427 2.948 -2.013", "O 0.421 0.497 3.358", "H 0.758 1.565 2.175", "H -0.714 2.006 -1.942", "H -0.311 -4.332 -1.836", "H -0.949 -3.918 0.461", "H 1.389 -3.845 -0.188", "H -3.178 0.902 2.203", "H -3.785 0.427 -0.093", "H -2.343 2.304 0.413", "H -2.467 0.677 -3.771", "H -2.816 -1.404 -2.588", "H -0.841 -1.102 -3.951", "H 1.643 -1.460 1.229", "H 0.516 -0.805 2.109", "H 3.425 -0.456 0.915", "H 3.656 -1.874 0.320", "H -1.081 3.450 -1.501", "H 0.946 2.953 -1.291", "H -0.444 0.636 3.776", "H 1.063 0.472 4.086"], "intermediate 1": ["O 3.315 1.251 0.013", "P 1.895 1.656 -0.137", "O 1.229 2.213 1.176", "O 1.712 2.807 -1.176", "O 1.003 0.473 -0.640", "Si -0.329 -0.464 -0.263", "O -0.379 -1.962 -0.915", "Si -0.207 -3.565 -0.571", "O -1.243 -0.009 1.022", "Si -2.546 0.986 1.222", "O -1.322 0.254 -1.468", "Si -2.298 -0.453 -2.595", "O 0.831 -1.298 1.169", "O 3.392 -1.465 0.497", "O -0.742 2.901 -1.939", "O 1.118 0.518 3.206", "H 1.234 1.612 1.980", "H -1.015 1.965 -1.774", "H -0.757 -4.312 -1.725", "H -0.961 -3.919 0.655", "H 1.224 -3.910 -0.397", "H -2.830 1.024 2.675", "H -3.729 0.459 0.501", "H -2.241 2.354 0.742", "H -3.102 0.633 -3.204", "H -3.212 -1.443 -1.975", "H -1.508 -1.120 -3.659", "H 1.787 -1.448 0.899", "H 0.878 -0.743 1.985", "H 3.498 -0.511 0.267", "H 3.562 -1.948 -0.326", "H -1.283 3.432 -1.333", "H 0.743 2.923 -1.494", "H 0.376 0.674 3.813", "H 1.905 0.438 3.769"], "saddle 2": ["O 2.876 1.225 1.952", "P 1.766 1.721 1.082", "O 2.281 2.961 0.272", "O 0.516 2.220 1.922", "O 1.229 0.667 0.099", "Si -0.151 -0.494 -0.126", "O -1.436 -1.647 -0.334", "Si -2.163 -2.170 -1.713", "O 0.022 -0.313 -1.763", "Si 0.998 0.524 -2.793", "O -1.136 0.516 0.790", "Si -2.739 0.314 1.201", "O 0.783 -1.642 0.724", "O 0.462 4.373 -0.950", "O -0.722 -3.699 1.435", "O 2.912 -1.366 1.820", "H 1.568 3.495 -0.211", "H -0.291 1.707 1.635", "H -2.766 -1.062 -2.493", "H -1.229 -2.925 -2.586", "H -3.251 -3.090 -1.292", "H 0.586 0.136 -4.163", "H 0.821 1.986 -2.639", "H 2.425 0.171 -2.601", "H -3.082 1.527 1.981", "H -3.604 0.250 0.003", "H -2.937 -0.880 2.052", "H 1.854 -1.511 1.248", "H 0.322 -2.484 1.014", "H 0.128 3.879 -1.717", "H -0.314 4.499 -0.380", "H -1.421 -3.179 0.992", "H -0.951 -3.684 2.378", "H 3.012 -0.361 1.922", "H 3.634 -1.663 1.240"], "intermediate 2": ["O 2.148 1.257 2.323", "P 0.963 1.620 1.483", "O 1.257 2.993 0.780", "O -0.339 1.821 2.368", "O 0.604 0.581 0.414", "Si -0.618 -0.758 0.105", "O -1.758 -2.030 -0.170", "Si -2.237 -2.824 -1.518", "O -0.323 -0.563 -1.517", "Si 0.690 0.351 -2.438", "O -1.778 0.178 0.898", "Si -3.408 -0.119 1.052", "O 0.376 -1.752 1.043", "O 4.197 -1.281 -0.233", "O -0.802 3.865 -0.571", "O 2.722 -1.196 1.887", "H 0.482 3.364 0.244", "H -1.088 1.308 1.955", "H -2.886 -1.925 -2.506", "H -1.106 -3.519 -2.186", "H -3.231 -3.847 -1.103", "H 0.384 1.797 -2.330", "H 2.113 0.120 -2.090", "H 0.472 -0.074 -3.842", "H -3.949 1.086 1.728", "H -4.064 -0.264 -0.266", "H -3.680 -1.301 1.900", "H 2.583 -0.204 2.123", "H 0.045 -2.659 1.131", "H 5.009 -0.752 -0.164", "H 3.696 -0.876 -0.962", "H -0.775 3.495 -1.468", "H -0.831 4.827 -0.697", "H 1.796 -1.498 1.560", "H 3.334 -1.221 1.070"], "saddle 3": ["O -0.301 -2.871 3.199", "P 0.385 -1.856 2.374", "O 1.656 -2.482 1.641", "O 0.924 -0.692 3.305", "O -0.474 -1.211 1.266", "Si -0.324 -0.468 -0.374", "O -1.102 0.892 0.128", "Si -1.882 1.408 1.485", "O -1.175 -1.695 -1.070", "Si -1.953 -3.067 -0.585", "O -0.138 0.275 -2.041", "Si -0.732 -0.369 -3.469", "O 2.173 1.146 1.782", "O 1.317 3.371 0.367", "O 1.352 -0.565 -0.243", "O 0.668 2.551 -2.014", "H 1.892 -1.940 0.851", "H 1.400 0.045 2.825", "H -2.474 2.726 1.155", "H -2.966 0.471 1.865", "H -0.946 1.572 2.619", "H -1.004 -4.017 0.041", "H -2.527 -3.677 -1.806", "H -3.042 -2.748 0.367", "H -2.207 -0.464 -3.452", "H -0.120 -1.684 -3.751", "H -0.319 0.601 -4.513", "H 3.119 1.213 1.986", "H 0.277 1.407 -2.033", "H 0.591 3.818 0.828", "H 1.593 2.628 0.956", "H 2.110 0.566 0.989", "H 1.843 -0.367 -1.055", "H 0.911 2.854 -1.073", "H 1.475 2.627 -2.550"], "intermediate 3": ["O -0.289 -2.877 3.220", "P 0.394 -1.860 2.397", "O 1.668 -2.478 1.665", "O 0.917 -0.685 3.317", "O -0.474 -1.229 1.281", "Si -0.328 -0.497 -0.331", "O -1.101 0.875 0.119", "Si -1.871 1.456 1.457", "O -1.164 -1.703 -1.070", "Si -1.936 -3.097 -0.630", "O -0.153 0.253 -2.068", "Si -0.796 -0.396 -3.492", "O 2.189 1.133 1.811", "O 1.324 3.413 0.452", "O 1.343 -0.566 -0.242", "O 0.702 2.604 -2.034", "H 1.911 -1.938 0.876", "H 1.407 0.046 2.836", "H -2.439 2.772 1.081", "H -2.967 0.547 1.868", "H -0.926 1.636 2.582", "H -0.984 -4.043 -0.005", "H -2.479 -3.684 -1.876", "H -3.043 -2.803 0.309", "H -2.267 -0.482 -3.412", "H -0.184 -1.711 -3.762", "H -0.403 0.575 -4.538", "H 3.134 1.196 2.020", "H 0.217 1.240 -2.077", "H 0.600 3.848 0.926", "H 1.597 2.657 1.022", "H 2.130 0.573 1.005", "H 1.830 -0.374 -1.058", "H 0.924 2.897 -1.105", "H 1.520 2.704 -2.546"], "saddle 4": ["O 0.150 -2.595 3.756", "P 0.569 -1.445 2.932", "O 2.092 -1.133 3.169", "O -0.233 -0.120 3.284", "O 0.366 -1.650 1.398", "Si -0.040 -0.790 -0.010", "O -0.862 0.442 0.696", "Si -2.129 1.455 0.302", "O -0.929 -1.907 -0.776", "Si -1.633 -3.375 -0.475", "O -0.530 0.366 -1.899", "Si -1.281 -0.306 -3.231", "O 3.018 0.630 1.448", "O 1.658 2.957 0.628", "O 1.503 -0.539 -0.511", "O 0.912 2.503 -1.957", "H 2.495 -0.424 2.573", "H -0.560 0.339 2.474", "H -2.709 1.862 1.602", "H -1.645 2.649 -0.418", "H -3.138 0.726 -0.495", "H -0.587 -4.399 -0.250", "H -2.433 -3.716 -1.670", "H -2.507 -3.276 0.717", "H -2.654 -0.713 -2.870", "H -0.515 -1.471 -3.728", "H -1.326 0.741 -4.281", "H 3.984 0.657 1.360", "H 0.442 3.298 -2.252", "H 0.902 3.077 1.224", "H 2.151 2.191 0.997", "H 2.679 0.173 0.642", "H 1.636 -0.126 -1.377", "H -0.013 1.239 -1.988", "H 1.167 2.683 -1.013"], "the products' complex": ["O 2.049 1.773 1.572", "P 1.558 1.364 0.236", "O 2.305 0.110 -0.309", "O 1.673 2.532 -0.802", "O 0.022 0.996 0.289", "Si -1.042 -0.148 -0.252", "O -2.460 0.224 0.401", "Si -3.361 0.993 1.550", "O -0.534 -1.607 0.195", "Si 0.609 -2.631 0.803", "O 0.391 1.609 3.678", "Si -0.231 0.138 4.081", "O 0.077 -2.064 -3.179", "O -1.147 -0.062 -1.873", "O 0.485 1.894 -3.037", "O 2.215 -0.328 -2.799", "H 2.272 -0.083 -1.335", "H 1.011 1.672 2.905", "H -2.519 1.971 2.276", "H -3.896 -0.015 2.492", "H -4.474 1.688 0.866", "H 1.495 -3.079 -0.294", "H 1.395 -1.948 1.853", "H -0.104 -3.793 1.381", "H 0.828 -0.812 4.510", "H -1.173 0.372 5.201", "H -0.968 -0.482 2.951", "H 0.071 -2.922 -2.725", "H -0.181 -2.255 -4.095", "H -0.264 1.328 -2.744", "H -0.763 -0.820 -2.392", "H 1.221 2.365 -1.695", "H 0.116 2.571 -3.625", "H 1.547 -1.035 -2.956", "H 1.777 0.483 -3.130"]}, "run_times": ["search by a learned potential (OrbMol-v2) plus a model of solvation (35 atoms): 743 s on 32 vCPUs (AMD EPYC).", "convergence of saddles, with the descents to their ends, by B3LYP-D4 in C-PCM water, in PySCF, 8 runs (35 atoms): 449 to 2,501 s each on 16 vCPUs (AMD EPYC, Intel Xeon).", "relaxation of the lowest candidates by B3LYP-D4 in C-PCM water, in PySCF, 6 runs (35 atoms): 269 to 1,307 s each on 16 vCPUs (AMD EPYC).", "vibrations by B3LYP-D4 in C-PCM water, in PySCF, 18 runs (35 atoms): 727 to 1,520 s each on 32 vCPUs (AMD EPYC, Intel Xeon).", "def2-TZVPD single points in PySCF, in four functionals in SMD water, and in ωB97M-V also in C-PCM and a vacuum, 11 runs (35 atoms): 1,098 to 1,476 s each on 8 vCPUs (AMD EPYC).", "search by a learned potential (OrbMol-v2) plus a model of solvation, 3 runs (12 to 23 atoms): 287 to 487 s each on 16 vCPUs (AMD EPYC).", "relaxation of the lowest candidates by B3LYP-D4 in C-PCM water, in PySCF, 2 runs (20 to 23 atoms): 309 to 603 s each on 8 vCPUs (AMD EPYC).", "vibrations by B3LYP-D4 in C-PCM water, in PySCF, 2 runs (20 to 23 atoms): 582 to 815 s each on 16 vCPUs (AMD EPYC).", "relaxation of the lowest candidates by B3LYP-D4 in C-PCM water, in PySCF, 3 runs (3 to 12 atoms): 17 to 133 s each on 4 vCPUs (AMD EPYC).", "vibrations by B3LYP-D4 in C-PCM water, in PySCF, 3 runs (3 to 12 atoms): 7 to 235 s each on 4 vCPUs (AMD EPYC, Intel Xeon).", "search by a learned potential (OrbMol-v2) plus a model of solvation, 2 runs (3 to 6 atoms): 10 to 18 s each on 4 vCPUs (AMD EPYC).", "def2-TZVPD single points in PySCF, in four functionals in SMD water, and in ωB97M-V also in C-PCM and a vacuum, 5 runs (3 to 23 atoms): 18 to 795 s each on 4 vCPUs (AMD EPYC)."]}